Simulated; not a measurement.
{"formula": "Li3Bi", "space_group": "Fm-3m", "property": "dielectric response", "method": {"name": "r²SCAN perturbation theory, at 0 K", "program": "dft", "known_error": "In our tests against measurements, in r²SCAN, electronic permittivities of main-group and closed-shell compounds were typically 4% too high (65 crystals), and static ones from 20 to 40 were 16% off (20, mostly measured at room temperature)."}, "notes": ["In our tests on crystals that have gaps under 1.5 eV and no Pb or Bi, the electronic permittivity was up to 40% off.", "The indices and the reflectance, at normal incidence, hold well below the gap and above the vibrations, and the polarisability is by Clausius and Mossotti's relation.", "Tensors have x along a and y in the plane of a and b, and a Born tensor is that of the atom at its site's listed position, with a row for each direction of the field. An element's sites are numbered in the structure's order.", "The listed frequencies are harmonic, at Γ and transverse, with each degenerate set given once. Stability away from Γ wasn't calculated.", "The remaining notes are on the crystal's structure and ground state.", "A real form can lie above another if it is made at high pressure or temperature. DFT can also misrank two forms, as r²SCAN puts rutile above anatase, and hcp Co above bcc.", "Without spin–orbit coupling, the gap in r²SCAN of a compound of Pb, Bi or Po can be far wider than the real one, as it is in PbTe and Bi₂Te₃.", "With spin–orbit coupling a gap in r²SCAN is usually too narrow, so it needn't be nearer the real one than the gap without."], "caution": "Some of these results are doubtful; see the notes after them.", "structure": {"cell": {"a": 6.701}, "sites": [["Li", "4a", 0, 0, 0], ["Li", "8c", 0.25, 0.25, 0.25], ["Bi", "4b", 0.5, 0.5, 0.5]], "relaxed_in": "r²SCAN", "starting_structure": "a calculated one from the Materials Project"}, "values": {"static_permittivity": 25.0, "electronic_permittivity": 10.7, "ionic_permittivity": 14.4, "refractive_index": 3.27, "principal_refractive_indices": [3.268, 3.268, 3.268], "birefringence": 0.0, "reflectance_below_the_gap": 0.282, "electronic_polarisability_Å3_per_formula_unit": 13.7, "static_permittivity_tensor": [[25.0, 0, 0], [0, 25.0, 0], [0, 0, 25.0]], "electronic_permittivity_tensor": [[10.7, 0, 0], [0, 10.7, 0], [0, 0, 10.7]], "born_charges_e": [{"site": "Li1", "mean": 1.54}, {"site": "Li2", "mean": 0.72}, {"site": "Bi", "mean": -2.98}], "infrared_active_frequencies_cm-1": [155, 315], "permittivity_that_each_adds": [14.3, 0.07], "other_optical_frequencies_cm-1": [315], "highest_polar_longitudinal_frequency_cm-1": 317}, "ground_state": {"method": "r²SCAN", "program": "dft", "energy_above_hull_meV_per_atom": 7, "magnetic_order": "none"}, "notes_on_the_results": {"notes": ["Of the 14.4 that the ions add to the mean permittivity, 14.3 comes from the vibration at 155 cm⁻¹ (kinetic energy 93% Li). The polar vibrations' mean frequency, weighted by what each adds and taken over inverse squares, is 155 cm⁻¹.", "The lowest optical vibration's kinetic energy is 93% Li, and the highest one's 98% Li.", "Spin–orbit coupling more than halves the gap in r²SCAN, so these values, which leave it out, may be far off.", "The structure's symmetry forbids piezoelectricity.", "The remaining notes are on the crystal's structure and ground state.", "The crystal lies 7 meV per atom above another structure of this formula, one from the Materials Project in space group P6_3/mmc."]}, "run_times": {"this_property": ["r²SCAN DFPT Γ-point phonons, permittivity and Born charges with their ground state (4 atoms, 6×6×6 k-mesh, 8×8×8 k-mesh for the density and further k-points of its own for the field's response): 19 s on 4 vCPUs (Intel Xeon).", "r²SCAN DFPT Γ-point phonons with their ground state (4 atoms, 9×9×9 k-mesh): 7 s on 16 vCPUs (AMD EPYC).", "Together these used 3.1 vCPU-minutes."]}}